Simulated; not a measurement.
{"formula": "CoSc2IO8", "space_group": "Cmmm", "property": "electric field gradients and quadrupole couplings", "method": {"name": "r²SCAN", "program": "dft", "known_error": "In our tests on 74 crystals, none a known magnet or with a U, 83 quadrupole couplings lay typically 10% from the measured ones, but small ones can be far off, and in four salts with nearly degenerate d orbitals Fe's Mössbauer splittings were mostly 1.6 to 3 times too large."}, "notes": ["The gradients are for atoms at rest. Vzz is the tensor's principal value of largest size. A coupling is the size of eQVzz/h, for the isotope's tabulated quadrupole moment Q (Stone, IAEA, INDC(NDS)-0833, 2021). A site's number counts its element's sites in the structure's order.", "Spin–orbit coupling is left out, which can move the gradients at and beside I. In our tests it moved some heavy elements' by next to nothing, and Bi's in Bi₂Se₃ by over half.", "The gradients are those of the magnetic state, whose order, uneven filling of the orbitals or slight distortion can give a site a gradient or an asymmetry that the structure's symmetry forbids. Where it makes a site's atoms differ, the largest is given. An NQR line leaves out the hyperfine field of that order, which would split it.", "The remaining notes are on the crystal's structure and ground state.", "r²SCAN can choose the wrong magnetic order, or give one to a crystal that really has none."], "caution": "Some of these results are doubtful; see the notes after them.", "structure": {"cell": {"a": 6.444, "b": 6.763, "c": 6.284}, "sites": [["Co", "2a", 0, 0, 0], ["Sc", "4l", 0, 0.5, 0.2412], ["I", "2d", 0, 0, 0.5], ["O", "4g", 0.2879, 0, 0], ["O", "4h", 0.2899, 0, 0.5], ["O", "8n", 0, 0.1857, 0.276]], "relaxed_in": "r²SCAN", "starting_structure": "a calculated one from the Alexandria database"}, "values": {"sites": {"Co": {"Vzz_1e21_V_per_m2": 3.69, "asymmetry": 0.94, "isotope": "59Co", "quadrupole_coupling_size_MHz": 37.5, "highest_NQR_line_MHz": 7.27}, "Sc": {"Vzz_1e21_V_per_m2": 2.59, "asymmetry": 0.71, "isotope": "45Sc", "quadrupole_coupling_size_MHz": 13.8, "highest_NQR_line_MHz": 2.8}, "I": {"Vzz_1e21_V_per_m2": 2.02, "asymmetry": 0.6, "Vzz_axis": "along a (towards a neighbouring O)", "isotope": "127I", "quadrupole_coupling_size_MHz": 33.7, "highest_NQR_line_MHz": 9.52}, "O1": {"Vzz_1e21_V_per_m2": 2.89, "asymmetry": 0.39, "isotope": "17O", "quadrupole_coupling_size_MHz": 1.79, "highest_NQR_line_MHz": 0.521}, "O2": {"Vzz_1e21_V_per_m2": 14.1, "asymmetry": 0.22, "isotope": "17O", "quadrupole_coupling_size_MHz": 8.71, "highest_NQR_line_MHz": 2.59}, "O3": {"Vzz_1e21_V_per_m2": 14.9, "asymmetry": 0.5, "isotope": "17O", "quadrupole_coupling_size_MHz": 9.2, "highest_NQR_line_MHz": 2.64}}}, "ground_state": {"method": "r²SCAN", "program": "dft", "energy_above_hull_meV_per_atom": 24, "magnetic_order": "antiferromagnetic"}, "notes_on_the_results": {"notes": ["By Löwdin's projections, I's p orbital along the axis of Vzz holds 0.81 electrons, and the two across it 0.82 each on average. These counts move charge from anions to cations, so they compare only between sites with like neighbours, and to about 0.03 electron. In our tests an imbalance of under 0.2 electron followed the gradient poorly.", "Where the asymmetry is near 1, Vzz's sign and axis say little.", "The remaining notes are on the crystal's structure and ground state.", "Without a U, the gap in r²SCAN of a compound with moments on an open d shell can be several times too narrow."]}, "run_times": {"this_property": ["r²SCAN single point with electric field gradients (24 atoms, 128 k-points, spin-polarised): 24 s on 16 vCPUs (Intel Xeon).", "r²SCAN single point (24 atoms, 128 k-points, spin-polarised): 49 s on 16 vCPUs (Intel Xeon).", "Together these used 19 vCPU-minutes."]}}